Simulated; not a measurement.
{"formula": "Li2B4O7", "space_group": "I4_1cd", "property": "relaxed structure and ground state", "method": {"name": "vdW-DF3-opt2", "program": "VASP 6.6.1", "in_general": "The crystal is relaxed with density functional theory in VASP, a plane-wave PAW code, using vdW-DF3-opt2, a nonlocal van der Waals functional, with spin. DFT starts from a learned potential's guess (PET-MAD or PET-OMat) where that lies near the starting structure, and from the starting structure too where the guess goes far. A few collinear magnetic orders are tried wherever a moment survives, and the relaxation keeps the starting symmetry unless such an order lowers it. All this is at 0 K, for perfectly ordered crystals, without zero-point energy, spin–orbit coupling or a Hubbard U. VASP gives the energies, forces and stresses, and our own optimiser moves the atoms and the cell, with the stress corrected for the finite cutoff."}, "values": {"volume_Å3_per_atom": 8.88, "density_g_per_cm3": 2.43, "formation_energy_eV_per_atom": -2.564, "band_gap_eV": 5.95, "least_direct_gap_eV": 6.02, "magnetic_order": "none"}, "structure": {"cell": {"a": 9.45, "c": 10.348}, "sites": [["Li", "16b", 0.1516, 0.1671, 0], ["B", "16b", 0.0547, 0.1123, 0.7359], ["B", "16b", 0.0885, 0.332, 0.6051], ["O", "8a", 0, 0, 0.1542], ["O", "16b", 0.0556, 0.3422, 0.085], ["O", "16b", 0.0656, 0.1795, 0.3103], ["O", "16b", 0.1408, 0.2182, 0.6699]], "relaxed_in": "vdW-DF3-opt2", "starting_structure": "a measured one from the Crystallography Open Database", "before_relaxation": {"space_group": "I4_1cd", "cell": {"a": 9.479, "c": 10.29}, "sites": [["Li", "16b", 0.1497, 0.1651, 0], ["B", "16b", 0.0537, 0.1125, 0.7316], ["B", "16b", 0.0861, 0.3319, 0.5999], ["O", "8a", 0, 0, 0.1492], ["O", "16b", 0.0568, 0.3438, 0.0803], ["O", "16b", 0.0671, 0.1776, 0.3054], ["O", "16b", 0.1372, 0.2183, 0.6645]]}}, "measured": ["Measured at an unlisted temperature: a = 9.479 Å and c = 10.290 Å (Muradyan et al., Kristallografiya 34, 1400, 1989; COD 1511473). The relaxed volume is 0.1% smaller. In the measured cell, the relaxed fractional coordinates put every atom within 0.05 Å of its measured place."], "notes_on_the_results": {"notes": ["Relaxed Li₂B₄O₇: space group I4_1cd, 52 atoms in the primitive cell, 8.88 Å³ per atom, 2.43 g/cm³", "Neighbours: Li has 5 O (4 at 1.96 to 2.09 and 1 at 2.66 Å) [2 more O at 2.84 to 2.85 Å]. B1 has 4 O (1 at 1.45, 1 at 1.46 and 2 at 1.51 Å). B2 has 3 O (1 at 1.36 and 2 at 1.38 Å). O1 has 2 B at 1.45 Å (109° apart) and 2 Li at 2.66 Å. O2 has 2 B at 1.38 and 1.51 Å (120° apart) and 2 Li at 2.01 and 2.08 Å. O3 and O4 have 2 B at 1.36 to 1.51 Å (116 to 125° apart) and 1 Li at 1.96 to 2.09 Å. The shortest Li–B distance is 2.66 Å and Li–Li 3.11 Å.", "Formation energy: −2.564 eV per atom, from bcc Li (space group Im-3m), α-rhombohedral B (space group R-3m) and O₂ molecules.", "Magnetism: no moments survive from a start with parallel spins.", "Band gap (vdW-DF3-opt2): 5.95 eV, indirect, from the zone-boundary point k = (0, 0, 1) to Γ. The least direct gap is 6.02 eV, at Γ. Here k is in the reciprocal axes of the conventional cell."]}, "run_times": {"this_calculation": ["The learned potential PET-MAD, first guess at the structure, which DFT may not use (52 atoms): 11 s on 4 vCPUs (Intel Xeon).", "VASP, vdW-DF3-opt2 single point, 2 runs (52 atoms): 2.3 min (16 k-points, spin-polarised, light settings) and 4.1 min (75 k-points) on 32 vCPUs (AMD EPYC).", "The learned potential PET-OMat, finite-difference Hessian to precondition DFT's relaxation (52 atoms): 18 s on 4 vCPUs (AMD EPYC).", "VASP, vdW-DF3-opt2 relaxation (52 atoms, 16 k-points, 3 steps): 3.9 min on 32 vCPUs (Intel Xeon).", "VASP, vdW-DF3-opt2 single point with band energies (52 atoms, 3×3×3 k-mesh, bands at 49 k-points): 6.7 min on 32 vCPUs (AMD EPYC).", "Together these used 9.1 vCPU-hours."]}}